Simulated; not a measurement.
{"formula": "HfCu4Zn5", "space_group": "P4/mmm", "property": "optical response and colour of a metal", "method": {"name": "r²SCAN", "program": "dft", "known_error": "In our tests on 21 metals, its reflectance near 633 nm missed the measured one by 4 percentage points in the median, but by 19 to 28 in copper, TiN and AuAl₂, and in an earlier test by 38 in VN."}, "notes": ["The spectrum is that of independent particles, without local fields or spin–orbit coupling. The free electrons' damping isn't calculated, but taken as 0.1 eV. The transitions between bands are smeared by 0.1 eV, and their lifetimes, which would smooth peaks and dips, are left out.", "A reflectance is a flat surface's at normal incidence, and the colour is that of its mirror reflection in daylight. They and ε are means over polarisations. The film is free-standing and has that mean ε, and the sunlight is AM1.5G. The sphere is far smaller than the wavelength, and a value for a range is a mean over photon energy. The dip is the lowest clear local minimum from 390 to 750 nm, and its place is only rough.", "r²SCAN puts the filled d bands of Cu too high, so any transitions from them begin too low, in a true metal by some tenths of an eV.", "The lowest plasmon is taken as the first energy at which ε₁ rises through zero with an ε₂ under 2, or under 5 if that zero is sharp. The strongest peak of energy loss can lie far higher. Over 8 eV ε₁ often grazes zero, so the plasmon can be many eV wide, and another zero could have counted. Its energy hasn't been tested against measurement."], "values": {"unscreened_plasma_energy_of_free_electrons_eV": 6.97, "least_unscreened_plasma_energy_over_polarisations_eV": 6.19, "polarisation_of_plasmon_and_onset": "across c", "lowest_plasmon_eV": 14.06, "interband_onset_eV": null, "reflectance_percent": {"450 nm": 42, "550 nm": 63, "633 nm": 81, "650 nm": 83}, "permittivity_at_633_nm": {"ε1": -13, "ε2": 6.1}, "dip_in_reflectance": {"wavelength_nm": 420, "reflectance_percent": 41}, "interband_ε2": {"0.5 eV": 105, "0.75 eV": 65, "1 eV": 36, "1.25 eV": 22, "1.5 eV": 11, "2 eV": 5.3, "3 eV": 10, "5 eV": 6.4}, "plasmonic_quality_−ε1/ε2_at_633_nm": 2.2, "colour_CIELAB": {"L*": 84, "a*": 9, "b*": 22, "C*": 24}, "sunlight_absorbed_by_an_opaque_piece_percent": 25, "daylight_through_a_10_nm_film_percent": 48, "width_of_hyperbolic_range_eV": 0.0, "absorption_of_a_small_sphere_in_water_um2_per_um3": {"400 to 700 nm": 26, "700 to 1350 nm": 1.8}, "mean_interband_ε2_from_800_to_2500_nm": 45}, "structure": {"cell": {"a": 2.978, "c": 15.211}, "sites": [["Hf", "1a", 0, 0, 0], ["Cu", "2g", 0, 0, 0.2212], ["Cu", "2g", 0, 0, 0.4073], ["Zn", "1d", 0.5, 0.5, 0.5], ["Zn", "2h", 0.5, 0.5, 0.129], ["Zn", "2h", 0.5, 0.5, 0.3142]], "relaxed_in": "r²SCAN", "starting_structure": "a calculated one from the Alexandria database"}, "ground_state": {"method": "r²SCAN", "program": "dft", "energy_above_hull_meV_per_atom": 46, "magnetic_order": "none"}, "notes_on_the_results": {"notes": ["The free electrons' plasma energy is 6.97 eV (7.3 across c and 6.2 along c). The plasmon is given for light polarised across c, where the crystal conducts best. That polarisation's ε₁ first rises through zero at 2.79 eV, but with an ε₂ of 10 that is too damped to count as a plasmon. The lowest zero that is sharp, or has little loss, is the plasmon at 14.06 eV.", "Up to 8 eV, the mean ε₂ of the transitions between bands has a local peak of 13 at 3.8 eV. For light polarised across c, the ε₂ of the transitions between bands is already over 1 at 0.3 eV, the lowest energy that is looked at, so no onset is given. A clear window, in which it stays under 1 just above the plasmon, is looked for only where the plasmon lies under 5 eV.", "At 633 nm, depending on the polarisation, it reflects 80% across c and 84% along c, a contrast of 4 points.", "Between 0.5 and 5 eV, a small sphere of it in water absorbs with its most prominent peak at 2.36 eV, where its cross-section for each volume is 41 μm² per μm³ and ε is −3.7 + 5.3i for the polarisation that absorbs most. By 5 eV that cross-section has risen further, to 79. The sphere's plasmon needs ε₁ near −3.5 and a small ε₂.", "From 3.11 eV to 3.54 eV, ε₁ is negative for one polarisation and positive for another, and that is the widest of several such stretches. But to count as hyperbolic it has to be larger in size than ε₂ in both, and no such range is 0.05 eV wide. Within that stretch it comes nearest at 3.24 eV, where ε is −0.37 + 12i across c and 2.0 + 11i along c."]}, "run_times": {"this_property": ["r²SCAN single point with independent-particle optics (10 atoms, 400 k-points, 132 bands, k·p interpolation between the k-points): 3.4 min on 4 vCPUs (Intel Xeon)."]}}